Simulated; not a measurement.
{"formula": "V5MoRu2", "space_group": "I4/mmm", "property": "Mössbauer parameters", "of": {"nucleus": "99Ru"}, "method": {"name": "r²SCAN", "program": "dft", "known_error": "In our tests its isomer shifts missed 11 measured ones by 0.06 mm/s on average, of a range of 1.9."}, "notes": ["The parameters are for atoms at rest. Velocities are for the γ ray of 89.4 keV. The coupling is eQVzz, for the excited level's tabulated quadrupole moment Q of +231 mb (Stone, IAEA, INDC(NDS)-0833, 2021).", "The isomer shift is against Ru metal, from the density at the nucleus by a straight line that is fitted to the measured shifts of 11 sites. Four of those are complex ions, which we calculated in salts of our own choice. We haven't compared this nucleus's calculated couplings with measured ones."], "structure": {"cell": {"a": 6.005, "c": 5.975}, "sites": [["V", "2a", 0, 0, 0], ["V", "8f", 0.25, 0.25, 0.25], ["Mo", "2b", 0, 0, 0.5], ["Ru", "4c", 0, 0.5, 0]], "relaxed_in": "r²SCAN", "starting_structure": "a calculated one from the Alexandria database"}, "values": {"sites": {"Ru": {"isomer_shift_mm_per_s": 0.18, "quadrupole_coupling_mm_per_s": 0.47, "Vzz_1e21_V_per_m2": 6.08, "asymmetry": 0.02, "Vzz_axis": "along c"}}}, "ground_state": {"method": "r²SCAN", "program": "dft", "energy_above_hull_meV_per_atom": 5, "magnetic_order": "none"}, "notes_on_the_results": {"notes": ["By Löwdin's projections, Ru's d orbitals hold 7.32 electrons, and dxy + dx²−y² − (dxz + dyz)/2 − dz² is +0.04, with z along the axis of Vzz. These counts move charge from anions to cations, so they compare only between sites with like neighbours, and to about 0.03 electron. A positive imbalance makes Vzz more positive, but uneven p orbitals, which aren't counted, often outweigh it."]}, "run_times": {"this_property": ["r²SCAN single point with electric field gradients (8 atoms, 16×16×16 k-mesh): 14 s on 16 vCPUs (AMD EPYC).", "r²SCAN single point with electric field gradients (8 atoms, 12×12×12 k-mesh): 22 s on 4 vCPUs (AMD EPYC).", "r²SCAN single point (8 atoms, 768 k-points): 18 s on 4 vCPUs (AMD EPYC).", "Together these used 6.4 vCPU-minutes."]}}